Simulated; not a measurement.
{"formula": "Ti12ZnAl3", "space_group": "P4/mmm", "property": "a calculation that gave no result", "of": {"calculation": "magnetocrystalline anisotropy", "settings": {"functional": "r2SCAN", "self-consistent": false}}, "method": {"name": "magnetocrystalline anisotropy, for the crystal as relaxed in r²SCAN", "program": "dft"}, "caution": "The crystal's structure or ground state is in some doubt; see the notes after the results.", "structure": {"cell": {"a": 4.048, "c": 16.091}, "sites": [["Ti", "1a", 0, 0, 0], ["Ti", "1b", 0, 0, 0.5], ["Ti", "2g", 0, 0, 0.2476], ["Ti", "4i", 0, 0.5, 0.1241], ["Ti", "4i", 0, 0.5, 0.3746], ["Zn", "1c", 0.5, 0.5, 0], ["Al", "1d", 0.5, 0.5, 0.5], ["Al", "2h", 0.5, 0.5, 0.2485]], "relaxed_in": "r²SCAN", "starting_structure": "a calculated one from the Alexandria database"}, "ground_state": {"method": "r²SCAN", "program": "dft", "energy_above_hull_meV_per_atom": 23, "magnetic_order": "antiferromagnetic"}, "notes_on_the_results": {"notes": ["The anisotropy is not settled, since the spins' response to spin–orbit coupling could not be solved.", "The remaining notes are on the crystal's structure and ground state.", "DFT often gives a metal weak moments that the real one lacks, so this one's may not be real."]}, "run_times": {"this_calculation": ["r²SCAN single point with force-theorem magnetic anisotropy (16 atoms, 243 k-points, spin-polarised): 3.4 min on 16 vCPUs (Intel Xeon).", "pymatgen, Ewald sums of magnetic dipoles: 1 s on 4 vCPUs (Intel Xeon).", "r²SCAN single point with force-theorem magnetic anisotropy, stopped by an error (16 atoms, 243 k-points, 1,944-point k-mesh for the non-self-consistent bands, spin-polarised): 9.7 min on 16 vCPUs (Intel Xeon).", "Together these used 3.5 vCPU-hours."]}}